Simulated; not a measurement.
{"formula": "Cu2HgGeTe2S2", "space_group": "Fmm2", "property": "surface energy and work function", "of": {"face": "(1 1 3)", "terminations": ["Cu, with S at 0.15 Å beneath it as cut", "Te, with Ge at 0.72 Å beneath it as cut"]}, "method": {"name": "r²SCAN on a slab", "program": "dft", "known_error": "In our r²SCAN tests, work functions were 0.2 eV too low on average and up to 0.7 (37 faces of 16 crystals), and five elements' mean surface energies within 21% of measurement; compounds' are untested."}, "notes": ["The surface stress is rough: in our test on one face of a metal, it went from 0.8 to 1.9 N/m with the mesh and the thickness.", "The cut breaks 4.9 Cu–Te (2.57 Å), 1.6 Cu–S (2.33 Å), 1.6 Ge–Te (2.59 Å) and 1.6 Hg–S (2.71 Å) bonds per nm², for the two new faces together.", "The slab's two sides differ, so its energy and stress are their means, and any pair of numbers is in the order of the terminations.", "The slab is bare and stoichiometric. A learned potential (PET-OMat) chose its cut and starting positions, from which r²SCAN relaxed it, with its middle held. A reconstruction may have been missed, and no other thickness was tried.", "The values leave out spin–orbit coupling.", "The remaining notes are on the crystal's structure and ground state.", "r²SCAN puts Cu's and Ag's filled d levels too high, so such a compound's gap is typically 0.6 to 1.1 eV too narrow, and can close."], "caution": "Some of these results are doubtful; see the notes after them.", "structure": {"cell": {"a": 8.285, "b": 8.332, "c": 11.199}, "sites": [["Cu", "8b", 0.25, 0.25, 0], ["Hg", "4a", 0, 0, 0.2197], ["Ge", "4a", 0, 0, 0.7109], ["Te", "8c", 0, 0.2322, 0.8642], ["S", "8d", 0.2231, 0, 0.5901]], "relaxed_in": "r²SCAN", "starting_structure": "a calculated one from the Open Quantum Materials Database", "slab": {"atoms": 32, "thickness_A": 12.6, "surface_cell": {"a": 5.88, "b": 10.86, "gamma": 74.0}}}, "values": {"mean_surface_energy_J_per_m2": 0.3, "work_function_eV": null, "mean_tensile_surface_stress_averaged_over_directions_N_per_m": 0.1, "outer_atoms_move_out_from_slab_middle_A": [{"Cu": -0.98}, {"Te": 0.19}]}, "ground_state": {"method": "r²SCAN", "program": "dft", "energy_above_hull_meV_per_atom": 81, "magnetic_order": "none"}, "notes_on_the_results": {"notes": ["The crystal has next to no gap, but the slab has one of 0.35 eV, and its Fermi level is taken at the middle of that. So its levels are unreliable, and aren't given as values.", "The atoms of so soft a crystal can stay where the learned potential left them, with forces under the limit, so the outer atoms' moves are unsure.", "Another cut of this face gives 0.3 J/m², as the mean of its two sides."]}, "run_times": {"this_property": ["The learned potential PET-OMat, first guess at the structure, which DFT may not use (8 atoms): 13 s on 4 vCPUs (AMD EPYC).", "The learned potential PET-OMat, screening and relaxations of candidate slabs, 3 runs (at most 112 atoms): from 63 s (1 face) to 4.0 min (13 faces) on 16 vCPUs (Intel Xeon), summing to 6.2 min.", "r²SCAN relaxation in a fixed cell, 5 runs (cell with vacuum): from 58 s (32 atoms, 28 k-points, 6 steps) to 4.3 min (24 atoms, 42 k-points, 8 steps) on 16 vCPUs, summing to 11 min.", "r²SCAN single point, 9 runs: from 27 s (8 atoms, 1,040 k-points) to 3.6 min (48 atoms, 40 k-points, cell with vacuum) on 16 vCPUs, summing to 16 min.", "r²SCAN single point with band energies, 3 runs (cell with vacuum): from 2.3 min (32 atoms, 50 k-points, bands at 22 k-points) to 4.5 min (48 atoms, 40 k-points, bands at 17 k-points) on 16 vCPUs (Intel Xeon), summing to 9.4 min.", "Together these used 11 vCPU-hours.", "These runs were for 5 cuts of its faces together."]}}